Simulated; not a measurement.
{"formula": "PtZnIn", "space_group": "P-62m", "property": "electric field gradients and quadrupole couplings", "method": {"name": "r²SCAN", "program": "dft", "known_error": "These runs use's own PAW data, which differ from the ground state's."}, "notes": ["The gradients are for atoms at rest. Vzz is the tensor's principal value of largest size. A coupling is the size of eQVzz/h, for the isotope's tabulated quadrupole moment Q (Stone, IAEA, INDC(NDS)-0833, 2021). A site's number counts its element's sites in the structure's order.", "Spin–orbit coupling is left out, which can move the gradients at and beside Pt and In. In our tests it moved some heavy elements' by next to nothing, and Bi's in Bi₂Se₃ by over half."], "caution": "Some of these results are doubtful; see the notes after them.", "structure": {"cell": {"a": 6.932, "c": 3.796}, "sites": [["Pt", "1a", 0, 0, 0], ["Pt", "2d", "1/3", "2/3", 0.5], ["Zn", "3g", 0.255, 0, 0.5], ["In", "3f", 0.5999, 0, 0]], "relaxed_in": "r²SCAN", "starting_structure": "a calculated one from the Alexandria database"}, "values": {"sites": {"Pt1": {"Vzz_1e21_V_per_m2": 4.73, "asymmetry": 0.0, "Vzz_axis": "along c"}, "Pt2": {"Vzz_1e21_V_per_m2": 6.91, "asymmetry": 0.0, "Vzz_axis": "along c"}, "Zn": {"Vzz_1e21_V_per_m2": -3.21, "asymmetry": 0.19, "isotope": "67Zn", "quadrupole_coupling_size_MHz": 9.46, "highest_NQR_line_MHz": 2.82}, "In": {"Vzz_1e21_V_per_m2": 1.2, "asymmetry": 0.88, "isotope": "115In", "quadrupole_coupling_size_MHz": 22.4, "highest_NQR_line_MHz": 3.49}}}, "ground_state": {"method": "r²SCAN", "program": "dft", "energy_above_hull_meV_per_atom": 80, "magnetic_order": "none"}, "notes_on_the_results": {"notes": ["By Löwdin's projections in the DFT code, Pt1's d orbitals hold 9.30 electrons, and dxy + dx²−y² − (dxz + dyz)/2 − dz² is −0.02, with z along the axis of Vzz; Pt2's d orbitals hold 9.19 electrons, and dxy + dx²−y² − (dxz + dyz)/2 − dz² is +0.03, with z along the axis of Vzz. These counts move charge from anions to cations, so they compare only between sites with like neighbours, and to about 0.03 electron. A positive imbalance makes Vzz more positive, but uneven p orbitals, which aren't counted, often outweigh it.", "The gradient at Pt1 and Pt2 is what is left of large parts that cancel.", "At Zn and In, a coarser mesh of k-points may change the gradient by up to a quarter, or by 0.04 × 10²¹ V/m² where it is small.", "We haven't compared a gradient at Pt1 and Pt2 with measurement, so the known error doesn't cover it.", "Where the asymmetry is near 1, Vzz's sign and axis say little."]}, "run_times": {"this_property": ["r²SCAN single point with electric field gradients (9 atoms, 3,168 k-points): 97 s on 4 vCPUs (Intel Xeon).", "r²SCAN single point with electric field gradients on a coarser k-mesh as a check (9 atoms, 1,377 k-points): 38 s on 4 vCPUs (Intel Xeon).", "r²SCAN single point (9 atoms, 637 k-points): 35 s on 4 vCPUs (Intel Xeon).", "Together these used 11 vCPU-minutes."]}}